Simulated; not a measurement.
{"property": "binding energies and charge levels of a defect pair", "host": "zinc-blende GaAs", "formula": "GaAs", "space_group": "F-43m", "defect": "Cu on a site of Ga next to Si on a site of Ga", "symbol": "Cu_Ga–Si_Ga", "method": "The defects' values and the gaps are calculated by DFT, and not measured. The main ones are the hybrid HSE06's, with r²SCAN's beside them where those were obtained. The program is the DFT code (and for some runs version 0.2.0), a plane-wave PAW code, at 420 eV, with one mean-value k-point in each supercell. In every functional the cell is held at r²SCAN's lattice, and the host's sites and the distances between them are r²SCAN's. At each charge r²SCAN relaxed many starts in the small cell (sites, bonds made or broken, spins and random moves), and the best of those in the main cell. HSE06 then relaxed the best few at the charges that might be stable, with further starts where a carrier might settle on one atom. In the main cell the lowest states' energies add r²SCAN's change from that k-point to a 2×2×2 mesh. Charged cells have Kumagai and Oba's correction (Phys. Rev. B 89, 195205), by our own code, with the static permittivity. Band edges are the perfect crystal's in the same functional, a hybrid's from a coarse mesh plus r²SCAN's change to a fine one, and they aren't shifted to the measured gap. As a check of the size, r²SCAN's lowest structures were relaxed again in the large cell. There is no spin–orbit coupling, dispersion term or vibrational energy. Each run's spin is collinear and fixed. Open shells with no net spin were tried only on dangling bonds in a covalent crystal, or where some moments had turned over by themselves. Holes on separate anions were mostly tried only with parallel spins, so their net spin is undecided.", "known_error": "Against 60 measured levels of pairs, most of them in Si and none a deep one in an oxide, this method's HSE06 missed by 0.09 eV on average and by at most 0.42, so close levels or spins may be in the wrong order, and 14 of the 60 came out metastable or at or beyond a band's edge. Against 18 measured binding energies HSE06 missed by 0.21 eV on average and by at most 0.74, nearly always binding too strongly. Other functionals' values weren't checked against measurements. Levels in wide-gap oxides and nitrides are probably less sure, since they move with the share of exact exchange. The large cell moved about 95% of r²SCAN's levels and bindings by 0.09 eV or less, though it tends to move a layered host's further. Searching 61 defects again, with three times the random moves, found a lower state in HSE06 for 5 of them, by 0.2 to 0.5 eV, and at 7 of 183 stable charges.", "definitions": "The two parts are nearest neighbours of their kinds of site, and an interstitial lies beside its partner or on an atom beside it. A binding energy is the separate parts' energy less the pair's, so it's positive where they attract. At a fixed charge the parts share it in the cheapest way that their counted states allow, which may leave a hole (h⁺) or an electron (e⁻) to the crystal. At a given Fermi level each has its own stable charge, and electrons come and go at that level. A neutral defect is the lowest of its neutral state and its charged ones with their carriers given to the crystal, at the band's edge or self-trapped. Each charge has the lowest sites, shape and spin that were found for it, so a level may join states on unlike sites. Levels are thermodynamic. Stable charges, structures and unlabelled values are HSE06's. A level at or just beyond an edge is of a localised state, and may lie inside the real gap, above all where HSE06's is too narrow. Another functional's values are for the same charges, from its own valence band, and may lie outside its own gap. They're left out where no such state was obtained in it, or its lowest isn't counted. A state isn't counted if a carrier has over 30% of its weight spread on the far half of the atoms, so shallow, hydrogen-like levels are missing, and such a donor or acceptor shows as charged across the gap. Nor is one in which the host breaks down at an extreme charge, by joining its anions with more holes than the parts bring or by further atoms leaving their sites, though most that have a milder charge's shape do count, as do most pairs with v_O at +2. Such states weren't searched in full. A state's energy is its cell's less the perfect cell's, with its electrons exchanged at the valence band's top and no reservoir for its atoms. Its nearest atoms are in Å from its middle. An atom's moment is the spin in its share of the cell, which can be a neighbour's dangling bond's. A small v is a vacancy.", "notes_with_values_in_HSE06_unless_they_name_another_method": ["Some of these results are doubtful; see the notes after them."], "band_gap_eV": {"HSE06": 1.35, "r2SCAN": 0.96}, "binding_energies": {"at_fixed_charge": [{"reaction": "Cu_Ga(-1) + Si_Ga(+1) → Cu_Ga–Si_Ga(0)", "binding_eV": {"HSE06": 0.39, "r2SCAN": 0.39, "r2SCAN_in_the_large_cell": 0.38}}, {"reaction": "Cu_Ga(-2) + Si_Ga(+1) → Cu_Ga–Si_Ga(-1)", "binding_eV": {"HSE06": 0.61, "r2SCAN": 0.59, "r2SCAN_in_the_large_cell": 0.58}}], "by_fermi_level_in_HSE06": [{"fermi_level": "the valence band's top", "reaction": "Cu_Ga(0) + Si_Ga(+1) + e⁻ → Cu_Ga–Si_Ga(0)", "binding_eV": {"HSE06": 0.21}}, {"fermi_level": "mid-gap", "reaction": "Cu_Ga(-2) + Si_Ga(+1) → Cu_Ga–Si_Ga(-1)", "binding_eV": {"HSE06": 0.61}}, {"fermi_level": "the conduction band's bottom", "reaction": "Cu_Ga(-2) + Si_Ga(+1) → Cu_Ga–Si_Ga(-1)", "binding_eV": {"HSE06": 0.61}}], "between_neutral_defects_in_HSE06": {"binding_eV": {"HSE06": 1.56}, "with_their_carriers_in_the_crystal": ["Si_Ga(+1)"]}, "further_apart_in_r2SCAN": {"charge": -1, "about": "Some pairings beyond nearest neighbours, on the nearest pair's kinds of site, each relaxed once at its spin, with no search. A negative energy means that it's bound more strongly.", "pairings": [{"sites_apart_Å": 5.67, "energy_above_the_nearest_pair_eV": {"r2SCAN": 0.18}}]}}, "stable_charges_in_HSE06": [0, -1], "charge_transition_levels": [{"transition": "(0/-1)", "above_valence_band_eV": {"HSE06": 0.27, "r2SCAN": 0.22, "r2SCAN_in_the_large_cell": 0.22}, "below_conduction_band_in_HSE06_eV": 1.08}], "levels_at_or_just_beyond_an_edge_in_HSE06": [{"transition": "(+1/0)", "above_valence_band_eV": {"HSE06": -0.04}, "below_conduction_band_in_HSE06_eV": 1.39}], "parts_alone": {"Cu_Ga": {"stable_charges_in_HSE06": [0, -1, -2], "charge_transition_levels": [{"transition": "(0/-1)", "above_valence_band_eV": {"HSE06": 0.18, "r2SCAN": 0.16, "r2SCAN_in_the_large_cell": 0.14}, "below_conduction_band_in_HSE06_eV": 1.17}, {"transition": "(-1/-2)", "above_valence_band_eV": {"HSE06": 0.49, "r2SCAN": 0.42, "r2SCAN_in_the_large_cell": 0.42}, "below_conduction_band_in_HSE06_eV": 0.86}]}, "Si_Ga": {"stable_charges_in_HSE06": [1], "charge_transition_levels": []}}, "states": [{"method": "HSE06, with r²SCAN's change to the finer mesh in its energy", "charge": 1, "stable_for_fermi_levels_eV": null, "net_spin_μB": 2, "structure": "One Cu lies on a 4-fold site of Ga, with 4 As at 2.38 to 2.40 Å. One Si lies on a 4-fold site of Ga, with 4 As at 2.36 to 2.40 Å. Those two atoms are 3.97 Å apart. Its largest moments, in μB, are 0.28 on Cu, 0.21 on As, 0.20 on As and 0.19 on As.", "energy_eV": {"HSE06": 308.912}, "of_which_Kumagai_Oba_correction_eV": 0.047}, {"method": "HSE06, with r²SCAN's change to the finer mesh in its energy", "charge": 0, "stable_for_fermi_levels_eV": [0.0, 0.27], "net_spin_μB": 1, "structure": "One Cu lies on a 4-fold site of Ga, with 4 As at 2.38 to 2.39 Å. One Si lies on a 4-fold site of Ga, with 4 As at 2.36 to 2.40 Å. Those two atoms are 3.97 Å apart. Its largest moments, in μB, are 0.21 on Cu, 0.17 on As and 0.15 on As.", "energy_eV": {"HSE06": 308.87}, "of_which_Kumagai_Oba_correction_eV": 0, "nearest_atoms": ["Cu -1.41 1.40 0.01", "Si 1.41 -1.40 -0.01", "As 0.01 0.00 -1.31", "As -2.78 2.79 -1.34", "As -2.78 0.09 1.45", "As -0.08 2.78 1.44", "As 2.81 -2.80 -1.35", "As 2.78 -0.03 1.40", "As 0.04 -2.77 1.41"]}, {"method": "HSE06, with r²SCAN's change to the finer mesh in its energy", "charge": -1, "stable_for_fermi_levels_eV": [0.27, 1.35], "net_spin_μB": 0, "structure": "One Cu lies on a 4-fold site of Ga, with 4 As at 2.36 to 2.38 Å. One Si lies on a 4-fold site of Ga, with 4 As at 2.36 to 2.40 Å. Those two atoms are 3.95 Å apart.", "energy_eV": {"HSE06": 309.141}, "of_which_Kumagai_Oba_correction_eV": 0.098, "nearest_atoms": ["Cu -1.40 1.40 0.03", "Si 1.40 -1.40 -0.03", "As 0.00 0.00 -1.31", "As -0.06 2.80 1.38", "As -2.80 0.06 1.38", "As -2.77 2.77 -1.34", "As 2.81 -2.81 -1.36", "As 0.03 -2.77 1.39", "As 2.77 -0.03 1.39"]}], "search": {"charges_tried": [-3, -2, -1, 0, 1, 2, 3], "r2SCAN_relaxations_in_the_small_cell": 287, "r2SCAN_relaxations_in_the_main_cell": 17, "HSE06_relaxations": 4}, "host_crystal": {"lattice": "relaxed in r²SCAN", "primitive_cell_Å": ["2.8335 -2.8335 0.0000", "-2.8335 0.0000 -2.8333", "2.8335 2.8335 0.0000"], "atoms_Å": ["Ga 0.0000 0.0000 0.0000", "As 1.4167 -1.4167 -1.4167"], "static_permittivity_in_r2SCAN_xx_yy_zz": [13.6, 13.6, 13.6], "supercells": {"small": {"atoms": 64, "nearest_image_Å": 11.3}, "main": {"atoms": 216, "nearest_image_Å": 17.0, "matrix": [[3, 6, 3], [3, 0, 3], [3, 0, -3]], "k_point": [0.23, -0.23, -0.25]}, "large": {"atoms": 440, "nearest_image_Å": 23.7}}}, "notes_on_the_results": {"notes_with_values_in_HSE06_unless_they_name_another_method": ["Cu_Ga–Si_Ga(+1) has another spin within 0.1 eV, so its spin is undecided."]}, "run_times": ["search of many r²SCAN relaxations, four at a time, in the small cell, 11 runs (64 atoms): 538 to 2,424 s each on 16 vCPUs (AMD EPYC, Intel Xeon).", "r²SCAN relaxation, in the main cell: 72 s on 32 vCPUs (AMD EPYC).", "r²SCAN relaxation, in the main cell, 18 runs: 7 to 25 s each on one H100.", "HSE06 band edges, in the primitive cell (2 atoms): 15 s on 32 vCPUs (AMD EPYC).", "r²SCAN band edges, in the primitive cell, 2 runs (2 atoms): 6 to 25 s each on 32 vCPUs (AMD EPYC).", "HSE06 relaxation, in the main cell, 5 runs: 16 to 58 s each on one H100.", "r²SCAN single point, in the main cell on 2×2×2 k-points: 273 s on 32 vCPUs (AMD EPYC).", "r²SCAN single point, in the main cell on 2×2×2 k-points, 12 runs: 11 to 22 s each on one H100.", "r²SCAN single point, in the main cell, 4 runs: 5 to 9 s each on one H100.", "r²SCAN relaxation, in the large cell, 4 runs: 14 to 47 s each on one H100."]}